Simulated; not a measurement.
{"formula": "NiPt2Se6", "space_group": "C2/m", "property": "Bader charges", "method": {"name": "r²SCAN+rVV10, with Bader's analysis of the density", "program": "our DFT code", "known_error": "In our tests on over 100 crystals, our DFT code's and VASP's mean charges of an element differed by 0.01 e in the median, and by about 0.3 e at most, in perchlorates, where our DFT code's match a calculation with all the electrons."}, "notes": ["Sites are numbered by element in the order of the structure's list, and are given only where an element's atoms differ by 0.05 e or more.", "A Bader charge is not an oxidation state: in a salt it's usually smaller, and in an alloy it also counts how the atoms share the space.", "Our own script averages the atoms' charges, and gives any maximum of the density on a bond between two like atoms of a non-metal or metalloid to those atoms.", "Electrons between the atoms, as in an electride, count as an atom's unless the density has a maximum there.", "The values leave out spin–orbit coupling."], "caution": "The crystal's structure or ground state is in some doubt; see the notes after the results.", "values": {"mean_charges_e": {"Ni": 0.52, "Pt": 0.18, "Se": -0.15}, "charges_of_unlike_sites_e": {"Se1": -0.14, "Se2": -0.1, "Se3": -0.2}, "mean_basin_volumes_Å3": {"Ni": 10.5, "Pt": 17.4, "Se": 24.9}}, "structure": {"cell": {"a": 11.581, "b": 3.628, "c": 10.14, "beta": 113.79}, "sites": [["Ni", "2a", 0, 0, 0], ["Pt", "4i", 0.3363, 0, 0.6705], ["Se", "4i", 0.0031, 0, 0.237], ["Se", "4i", 0.3259, 0, 0.4181], ["Se", "4i", 0.3514, 0, 0.923]], "relaxed_in": "r²SCAN+rVV10", "starting_structure": "a calculated one from the Alexandria database"}, "ground_state": {"method": "r²SCAN+rVV10", "program": "our DFT code", "energy_above_hull_meV_per_atom": 30, "magnetic_order": "none"}, "notes_on_the_results": {"notes": ["The remaining notes are on the crystal's structure and ground state.", "The ground state's bands, in r²SCAN+rVV10, touch or overlap only slightly, and that functional can close a real gap.", "Spin–orbit coupling takes the ground state's density of states at the Fermi level from 0.11 to 0.14 per eV per atom."]}, "run_times": {"this_property": ["Our DFT code, r²SCAN+rVV10 single point with Bader charges (9 atoms, 540 k-points): 17 s on 16 vCPUs (AMD EPYC)."]}}